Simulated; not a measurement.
{"formula": "CaGa2GeO6", "space_group": "C2/c", "property": "electronic permittivity and Born charges", "method": {"name": "HSE06 perturbation theory, with the ions held, on the structure from r²SCAN", "program": "dft", "known_error": "In our tests of HSE06 on 19 crystals without moments, the electronic permittivity was typically 2% from the measured one, and at worst 35% too low."}, "notes": ["The indices and the reflectance, at normal incidence, hold well below the gap and above the vibrations, and the polarisability is by Clausius and Mossotti's relation. A single permittivity is a mean over directions, and the single index and the reflectance follow from the mean electronic permittivity. The principal indices are listed lowest first, and the birefringence is their spread.", "Tensors have x along a and y in the plane of a and b, and a Born tensor is that of the atom at its site's listed position, with a row for each direction of the field. An element's sites are numbered in the structure's order.", "The remaining notes are on the crystal's structure and ground state.", "The gap in r²SCAN is typically 20 to 30% too narrow, by our tests."], "caution": "Some of these results are doubtful; see the notes after them.", "values": {"electronic_permittivity": 3.05, "refractive_index": 1.75, "principal_refractive_indices": [1.736, 1.736, 1.768], "birefringence": 0.032, "reflectance_below_the_gap": 0.074, "electronic_polarisability_Å3_per_formula_unit": 12.6, "electronic_permittivity_tensor": [[3.03, 0, -0.04], [0, 3.01, 0], [-0.04, 0, 3.11]], "born_charges_e": [{"site": "Ca", "mean": 2.42, "tensor": [[2.11, 0, -0.13], [0, 2.47, 0], [-0.14, 0, 2.68]]}, {"site": "Ga", "mean": 2.99, "tensor": [[3.34, -0.04, 0.15], [-0.39, 2.77, 0.04], [-0.03, 0.07, 2.85]]}, {"site": "Ge", "mean": 3.16, "tensor": [[3.08, 0, -0.26], [0, 3.18, 0], [0.09, 0, 3.22]]}, {"site": "O1", "mean": -1.84, "tensor": [[-1.33, -0.12, 0.01], [-0.13, -2.24, -0.66], [0.04, -0.54, -1.96]]}, {"site": "O2", "mean": -1.94, "tensor": [[-2.12, 0.16, 0.13], [0.09, -1.58, -0.44], [0.27, -0.44, -2.12]]}, {"site": "O3", "mean": -1.99, "tensor": [[-2.49, 0.4, -0.09], [0.38, -1.78, -0.06], [-0.25, 0.01, -1.71]]}]}, "structure": {"cell": {"a": 8.932, "b": 10.875, "c": 5.921, "beta": 115.54}, "sites": [["Ca", "4e", 0, 0.1043, 0.25], ["Ga", "8f", 0.132, 0.4216, 0.1642], ["Ge", "4e", 0, 0.8087, 0.25], ["O", "8f", 0.0987, 0.2581, 0.0459], ["O", "8f", 0.1221, 0.4402, 0.4727], ["O", "8f", 0.1279, 0.084, 0.6896]], "relaxed_in": "r²SCAN", "starting_structure": "a calculated one from the Alexandria database"}, "ground_state": {"method": "r²SCAN", "program": "dft", "energy_above_hull_meV_per_atom": 91, "magnetic_order": "none"}, "notes_on_the_results": {"notes": ["The structure's stability wasn't tested in HSE06. In r²SCAN a vibration at Γ is imaginary, at 36i cm⁻¹."]}, "run_times": {"this_property": ["HSE06 single point (20 atoms, 12 k-points): 20 s on 16 vCPUs (Intel Xeon).", "HSE06 DFPT permittivity and Born charges with their ground state (20 atoms, 12 k-points, further k-points of its own for the field's response): 1.7 min on 16 vCPUs (Intel Xeon).", "Together these used 32 vCPU-minutes."]}}